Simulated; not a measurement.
{"about": "The threshold displacement energy is the least kinetic energy that one atom of a crystal has to be given for a defect to be left behind. It decides which ions and electrons damage the crystal in plasma etching, ion implantation and electron microscopy, and it depends strongly on the direction of the kick.", "case": "Al, bonded to 4 Sb, in AlSb (zinc blende structure), kicked in one direction (about 3° off [−1 −1 −1], 68° from pointing at a bonded neighbour)", "series": ["Displacing Al, bonded to 4 Sb, in AlSb (zinc blende structure), as the kick's direction (indexed in cubic axes) changes", "Displacing an atom A, bonded to 4 X, in crystals AX of the zinc blende structure, with the kick's direction fixed (about 3° off [−1 −1 −1], 68° from pointing at a bonded neighbour), as the crystal changes"], "method": "Born–Oppenheimer molecular dynamics in r²SCAN, in VASP (plane waves to 300 eV, the PAW files Al, Sb, one mean-value k-point, no spin, and Gaussian smearing of 0.1 eV), in a cell of 144 atoms at the lattice constants of r²SCAN. One atom of the relaxed crystal is given the kick, and our own velocity Verlet integrator moves the atoms on VASP's forces. Friction on the half of the atoms that lie farthest from the kick stands in for the rest of the crystal. A trajectory ends once every atom is back on a site of its own element, though not necessarily its first one, or once the damage has stopped changing. What is left is then relaxed, and counts as damage if an atom is still out of place and the cell lies over 0.5 eV above the perfect one. The kick is raised in strides of 20%, or more while no atom gets far, and the first stride that leaves damage is halved. Where an atom first went over 1.8 bonds and came back, at under two thirds of the threshold, the kicks 9.5% on either side are tried too.", "limits": "The nuclei are classical and start at rest, with no thermal or zero-point motion, which would blur the threshold. The electrons stay in their lowest state without spin, so excited states and doping play no part. The cell as a whole is neutral, though a vacancy and an interstitial in it can take opposite charges. Damage counts as lasting if it's still there at the end, however small the barrier to its healing, so much of it may not survive at room temperature. A stronger kick doesn't always leave more damage, and a narrow window of damage can be missed between the kicks that were tried, or below them.", "tests_of_the_method": "The cell's size, the friction and the rules for ending a trajectory were tested without DFT, on 180 thresholds in eight classical models of Si, diamond, SiC, GaN, CdTe, quartz and MgO, against longer runs in cells of about 4,000 atoms with no friction, and with the damage relaxed in both. Of the thresholds for any damage, 60% were the same and 86% within 20%, but 8% differed by over a factor of 1.5, and those for a vacancy and an interstitial did about as well. In the same models a search in steps of 9.5% found a lower window of damage in a tenth of the cases, a median 30% lower. The PAW files' errors at short range are from two free atoms' energy in r²SCAN, in VASP at 400 eV, less that with all electrons, in PySCF. Of 24 relaxed vacancy–interstitial pairs that were drawn at random (in Al2O3, AlN, GaAs, Ge, MgO, Si3N4, SiC, SiGe, SiO2), and run for 0.5 ps at about 250 K, 24 lasted. ", "lab_check": "In tetrahedral semiconductors this method passed its check against measurements. It sets r²SCAN's least threshold for a vacancy and an interstitial, over 10 to 16 directions, against one study's least threshold for each atom, as measured by irradiation with electrons: Si in Si, 10.4 against 12.9 eV (−19%, Loferski and Rappaport, Phys. Rev. 111, 432 (1958)); Ge in Ge, 9.52 against 14.5 eV (−34%, Loferski and Rappaport, Phys. Rev. 111, 432 (1958)); C in diamond, 31.1 against 35 eV (−11%, Phys. Rev. B 14, 3690 (1976)); C in SiC (3C), 18 against 21 eV (−14%, Limoge, C. R. Physique 9, 370 (2008)); As in GaAs, 10.4 against 10 eV (+4%, Barry et al., IEEE Trans. Nucl. Sci. 37, 1726 (1990)); P in InP, 10.4 against 8 eV (+30%, Massarani and Bourgoin, Phys. Rev. B 34, 2470 (1986)); Ga in GaN, 23.7 against 19 eV (+25%, IEEE Trans. Nucl. Sci. (2002)). The median error is 19%, against a pass mark of 25%. Of the 13 pairs whose measured values differ by a factor of 1.5 or more, 11 are in the right order, against a mark of 80%, and the error in their log ratios is 32% of those ratios' size, against a mark of 50%. Our rule for an empty site was changed after InP's first results had been seen. That is 7 of the 14 atoms that were planned, and the rest were left out for their cost and their little use in chips. Indium in InP wasn't among them, as its two measurements disagree (3 to 4 eV, and 6.7), but our 10.4 eV is at least 55% over both, and with 6.7 the pairs' order would just miss its mark. Our damage may be among any element and has to last only a picosecond or less, whereas a measurement is put down to one element, and sees only defects that last far longer.", "crystal_in_r²SCAN": {"name": "AlSb (zinc blende structure)", "axes_in_which_directions_are_indexed_Å": {"a": [6.181, 0.0, 0.0], "b": [0.0, 6.181, 0.0], "c": [0.0, 0.0, 6.181]}, "volume_per_atom_Å³": 29.52, "masses_Da": {"Al": 26.98, "Sb": 121.76}, "shortest_distance_between_the_supercell's_images_Å": 18.0, "the_struck_atom's_bonds_Å": {"Sb": [2.68, 2.68, 2.68, 2.68]}, "the_struck_atom's_Bader_charge": 1.7, "mean_Bader_charges": {"Al": 1.7, "Sb": -1.7}}, "direction": {"name": "about 3° off [−1 −1 −1], 68° from pointing at a bonded neighbour", "unit_vector": [-0.579, -0.539, -0.612], "atoms_near_its_line": [{"element": "Sb", "ahead_Å": 0.78, "aside_Å": 2.56}, {"element": "Sb", "ahead_Å": 0.88, "aside_Å": 2.53}, {"element": "Sb", "ahead_Å": 1.01, "aside_Å": 2.48}, {"element": "Al", "ahead_Å": 3.56, "aside_Å": 2.54}, {"element": "Al", "ahead_Å": 3.68, "aside_Å": 2.36}, {"element": "Sb", "ahead_Å": 4.46, "aside_Å": 2.52}, {"element": "Sb", "ahead_Å": 4.57, "aside_Å": 2.33}]}, "threshold_displacement_energy_in_r²SCAN": {"for_any_lasting_damage": {"eV": 23.7, "between_eV": [22.6, 24.8]}, "for_a_vacancy_and_an_interstitial": {"eV": 23.7, "between_eV": [22.6, 24.8]}, "about": "Each is the middle of the two kicks that it lies between. The second needs an empty site: one that is left over when as many sites as possible are each given an atom of their own, within 0.8 of their shortest bond, or 0.65 for an atom of another element that has a nearer site. The second is usually sought up to three times the first, or 153 eV. The first also counts switched bonds and swapped atoms, if they cost over 0.5 eV. Either counts damage among any of the crystal's elements, and not only the struck one."}, "kicks_tried_in_r²SCAN": [{"kick_eV": 6.31, "outcome": "no damage: the crystal healed", "farthest_move_of_the_struck_atom_Å": 3.97, "most_kinetic_energy_of_another_atom_eV": 0.5, "fs": 397, "steps": 102, "drift_in_energy_as_percent_of_the_kick": 0.3}, {"kick_eV": 6.91, "outcome": "no damage: the crystal healed as it was relaxed", "farthest_move_of_the_struck_atom_Å": 5.55, "most_kinetic_energy_of_another_atom_eV": 0.2, "fs": 540, "steps": 129, "drift_in_energy_as_percent_of_the_kick": 0.4}, {"kick_eV": 7.57, "outcome": "no damage: the crystal healed", "farthest_move_of_the_struck_atom_Å": 5.72, "most_kinetic_energy_of_another_atom_eV": 0.8, "fs": 492, "steps": 132, "drift_in_energy_as_percent_of_the_kick": -0.2}, {"kick_eV": 8.29, "outcome": "no damage: the crystal healed", "farthest_move_of_the_struck_atom_Å": 5.83, "most_kinetic_energy_of_another_atom_eV": 0.6, "fs": 453, "steps": 128, "drift_in_energy_as_percent_of_the_kick": 0.1}, {"kick_eV": 9.95, "outcome": "no damage: the crystal healed", "farthest_move_of_the_struck_atom_Å": 5.99, "most_kinetic_energy_of_another_atom_eV": 1.1, "fs": 370, "steps": 115, "drift_in_energy_as_percent_of_the_kick": 0.0}, {"kick_eV": 11.9, "outcome": "no damage: the crystal healed", "farthest_move_of_the_struck_atom_Å": 6.12, "most_kinetic_energy_of_another_atom_eV": 2.1, "fs": 363, "steps": 118, "drift_in_energy_as_percent_of_the_kick": 0.0}, {"kick_eV": 14.3, "outcome": "no damage: the crystal healed", "farthest_move_of_the_struck_atom_Å": 6.23, "most_kinetic_energy_of_another_atom_eV": 3.4, "fs": 346, "steps": 133, "drift_in_energy_as_percent_of_the_kick": 0.2}, {"kick_eV": 17.2, "outcome": "no damage: the crystal healed", "farthest_move_of_the_struck_atom_Å": 6.33, "most_kinetic_energy_of_another_atom_eV": 5.0, "fs": 294, "steps": 136, "drift_in_energy_as_percent_of_the_kick": 0.1}, {"kick_eV": 20.6, "outcome": "no damage: the crystal healed", "farthest_move_of_the_struck_atom_Å": 6.42, "most_kinetic_energy_of_another_atom_eV": 6.9, "fs": 546, "steps": 212, "drift_in_energy_as_percent_of_the_kick": 0.0}, {"kick_eV": 22.6, "outcome": "no damage: the crystal healed", "farthest_move_of_the_struck_atom_Å": 6.47, "most_kinetic_energy_of_another_atom_eV": 8.1, "fs": 484, "steps": 205, "drift_in_energy_as_percent_of_the_kick": 0.1}, {"kick_eV": 24.8, "outcome": "damage (empty sites: 1 Al; atoms between sites or sharing one: 1 Al)", "farthest_move_of_the_struck_atom_Å": 6.51, "most_kinetic_energy_of_another_atom_eV": 9.4, "stored_energy_eV": 4.77, "fs": 1790, "steps": 487, "drift_in_energy_as_percent_of_the_kick": -0.2}], "course_of_the_weakest_damaging_kick_in_r²SCAN": {"kick_eV": 24.8, "columns": ["fs", "the struck atom's distance from its site, Å", "its kinetic energy, eV", "the cell's potential energy, eV"], "rows": [[3.39, 0.45, 24.26, 0.54], [5.1, 0.67, 23.83, 0.98], [7.7, 1.01, 23.23, 1.58], [11.21, 1.46, 22.6, 2.18], [16.56, 2.13, 21.71, 3.05], [23.91, 3.03, 19.88, 4.79], [35.62, 4.38, 17.71, 6.47], [54.31, 6.37, 6.01, 17.38], [80.8, 5.1, 7.18, 9.42], [120.89, 2.17, 8.79, 9.3], [179.8, 0.36, 4.3, 11.52], [271.0, 3.59, 0.37, 16.77], [406.33, 1.7, 0.01, 14.11], [606.57, 2.73, 0.25, 11.89], [912.96, 2.76, 0.18, 9.85], [1365.85, 2.5, 0.08, 7.92]], "highest_potential_energy": {"eV": 20.85, "as_percent_of_the_kick": 84, "fs": 57.7, "the_struck_atom's_distance_from_its_site_Å": 6.51}, "most_kinetic_energy_of_another_atom": {"element": "Sb", "eV": 9.35, "fs": 66.9}, "closest_approaches_Å": {"Al–Al": 2.23, "Al–Sb": 1.6, "Sb–Sb": 2.8}, "error_of_the_PAW_files_for_two_free_atoms_that_close_as_percent_of_the_kick": {"Al–Sb": -1.6}}, "what_it_leaves_in_r²SCAN": {"kick_eV": 24.8, "the_struck_atom_ends": "between sites, 2.7 Å from its start", "empty_sites": [{"element": "Al", "from_the_struck_atom's_site_Å": 7.57}], "atoms_out_of_place": 1, "those_atoms": [{"atom": "the struck Al (number 0)", "moved_Å": 2.66, "nearest_site": "Al", "from_that_site_Å": 2.66, "from_the_nearest_empty_site_or_its_periodic_image_Å": 8.05, "neighbours_Å": [["Al", 2.79], ["Al", 2.8], ["Al", 2.8], ["Al", 2.81], ["Sb", 3.09], ["Sb", 3.11], ["Sb", 3.11], ["Sb", 3.12]]}], "atoms_that_took_a_like_atom's_site": 1, "stored_energy_eV": 4.77, "stored_as_percent_of_the_kick": 19}, "energies_by_method": {"about": "Single points in VASP, without spin, on the r²SCAN structures from the kick of 24.8 eV, each less the perfect cell's energy in the same method. They show how far the methods agree on the energies behind the threshold, and aren't thresholds themselves.", "potential_energy_of_its_highest_frame": {"r²SCAN": {"eV": 20.85}, "PBEsol": {"eV": 20.0, "percent_over_r²SCAN": -4.1}, "RPBE": {"eV": 20.45, "percent_over_r²SCAN": -1.9}, "HSE06": {"eV": 21.08, "percent_over_r²SCAN": 1.1}, "with_other_settings": {"r²SCAN on four k-points": {"eV": 20.85, "percent_over_r²SCAN": 0.0}}, "the_methods_agree_on_its_sign": true}, "energy_stored_in_the_relaxed_damage": {"r²SCAN": {"eV": 4.77}, "PBEsol": {"eV": 3.8, "percent_over_r²SCAN": -20.3}, "RPBE": {"eV": 3.85, "percent_over_r²SCAN": -19.3}, "HSE06": {"eV": 5.26, "percent_over_r²SCAN": 10.4}, "with_other_settings": {"r²SCAN on four k-points": {"eV": 4.77, "percent_over_r²SCAN": 0.1}}, "the_methods_agree_on_its_sign": true}, "spin": "In r²SCAN, from parallel moments on the atoms around the damage, spin lowers its energy by 0.03 eV (1%), with a net moment of 1.9 μB."}, "projectiles_from_r²SCAN's_threshold_for_any_damage": {"about": "The least energy with which each could hand a free atom of this element 23.7 eV, in one head-on collision. These aren't a real ion's thresholds: it loses energy on its way in and pushes on several atoms at once, but in a compound can hand on more by way of another element's atom.", "ions_eV": {"H": 171.0, "He": 52.7, "B": 29.0, "F": 24.4, "Ar": 24.6, "As": 30.4, "Xe": 41.9}, "electron_keV": 237.0}, "doubts": ["Some of these results are doubtful; see the notes after them."], "structures": {"about": "Lengths are in Å, positions are Cartesian, and atoms are counted from 0.", "primitive_cell": {"symbols": ["Al", "Sb"], "cell": [[0.0, 3.0907, 3.0907], [3.0907, 0.0, 3.0907], [3.0907, 3.0907, 0.0]], "positions": [[0.0, 0.0, 0.0], [1.5453, 1.5453, 1.5453]]}, "struck_atom_of_the_primitive_cell": 0, "supercell_in_primitive_vectors": [[-5, 2, 2], [-2, 5, -1], [2, 1, -5]], "struck_atom_of_the_supercell": {"number": 0, "starts_at": [15.453, -12.363, -3.091]}, "supercell_after_the_kick_of_24.8_eV": {"symbols": ["Al", "Sb", "Al", "Sb", "Al", "Sb", "Al", "Sb", "Al", "Sb", "Al", "Sb", "Al", "Sb", "Al", "Sb", "Al", "Sb", "Al", "Sb", "Al", "Sb", "Al", "Sb", "Al", "Sb", "Al", "Sb", "Al", "Sb", "Al", "Sb", "Al", "Sb", "Al", "Sb", "Al", "Sb", "Al", "Sb", "Al", "Sb", "Al", "Sb", "Al", "Sb", "Al", "Sb", "Al", "Sb", "Al", "Sb", "Al", "Sb", "Al", "Sb", "Al", "Sb", "Al", "Sb", "Al", "Sb", "Al", "Sb", "Al", "Sb", "Al", "Sb", "Al", "Sb", "Al", "Sb", "Al", "Sb", "Al", "Sb", "Al", "Sb", "Al", "Sb", "Al", "Sb", "Al", "Sb", "Al", "Sb", "Al", "Sb", "Al", "Sb", "Al", "Sb", "Al", "Sb", "Al", "Sb", "Al", "Sb", "Al", "Sb", "Al", "Sb", "Al", "Sb", "Al", "Sb", "Al", "Sb", "Al", "Sb", "Al", "Sb", "Al", "Sb", "Al", "Sb", "Al", "Sb", "Al", "Sb", "Al", "Sb", "Al", "Sb", "Al", "Sb", "Al", "Sb", "Al", "Sb", "Al", "Sb", "Al", "Sb", "Al", "Sb", "Al", "Sb", "Al", "Sb", "Al", "Sb", "Al", "Sb"], "cell": [[12.3627, -9.272, -9.272], [12.3627, -9.272, 9.272], [-12.3627, -9.272, 9.272]], "positions": [[13.93, -13.9, -4.64], [17.1, -10.76, -1.48], [15.49, -15.46, 0.03], [17.03, -13.88, 1.55], [15.43, -18.55, 3.11], [16.98, -17.0, 4.64], [18.53, -15.45, 3.11], [20.09, -13.92, 4.65], [15.44, -21.64, 6.18], [16.99, -20.1, 7.72], [9.25, -9.25, -6.18], [10.83, -7.72, -4.64], [9.27, -12.34, -3.07], [10.82, -10.8, -1.53], [12.36, -9.25, -3.06], [13.93, -7.72, -1.53], [9.26, -15.45, 0.02], [10.83, -13.92, 1.55], [12.35, -12.33, 0.03], [13.93, -10.8, 1.55], [9.27, -18.54, 3.11], [10.81, -16.98, 4.65], [12.37, -15.46, 3.1], [13.92, -13.91, 4.63], [15.48, -12.35, 3.1], [17.06, -10.8, 4.6], [9.32, -21.62, 6.2], [10.6, -19.99, 7.84], [12.25, -18.59, 6.25], [13.85, -17.01, 7.74], [15.42, -15.48, 6.2], [16.98, -13.92, 7.72], [9.27, -24.72, 9.28], [10.81, -23.18, 10.83], [6.17, -9.28, -3.1], [7.73, -7.73, -1.56], [3.07, -15.43, -0.01], [4.62, -13.91, 1.55], [6.17, -12.37, 0.0], [7.73, -10.84, 1.54], [9.26, -9.26, 0.01], [10.82, -7.72, 1.54], [3.13, -18.52, 3.08], [4.67, -17.02, 4.67], [6.17, -15.45, 3.1], [7.73, -13.9, 4.63], [9.28, -12.37, 3.09], [10.82, -10.82, 4.64], [12.37, -9.27, 3.09], [13.93, -7.72, 4.62], [6.31, -18.48, 6.24], [7.96, -17.11, 7.84], [9.23, -15.47, 6.21], [10.83, -13.91, 7.72], [12.37, -12.37, 6.18], [13.93, -10.81, 7.7], [6.3, -21.59, 9.34], [7.96, -19.99, 10.68], [3.19, -21.55, 6.27], [10.59, -17.14, 10.66], [-0.11, -12.31, -0.04], [1.49, -10.81, 1.54], [3.04, -9.31, -0.03], [4.67, -7.8, 1.47], [6.19, -6.18, -0.02], [7.72, -4.64, 1.55], [0.01, -15.44, 3.09], [1.55, -13.91, 4.64], [3.06, -12.35, 3.07], [4.62, -10.82, 4.63], [6.19, -9.3, 3.09], [7.71, -7.73, 4.63], [3.12, -15.45, 6.19], [4.68, -13.94, 7.74], [6.18, -12.37, 6.17], [7.72, -10.82, 7.72], [9.27, -9.27, 6.18], [10.81, -7.71, 7.71], [3.13, -18.52, 9.3], [4.72, -17.0, 10.81], [6.31, -15.52, 9.22], [7.75, -13.91, 10.83], [9.26, -12.38, 9.25], [10.77, -10.76, 10.76], [6.31, -18.59, 12.28], [7.75, -16.98, 13.89], [-0.13, -6.27, 0.05], [1.52, -4.66, 1.52], [3.09, -3.09, -0.01], [4.63, -1.54, 1.53], [-3.14, -12.35, 3.07], [-1.54, -10.83, 4.62], [-0.14, -9.23, 2.99], [1.51, -7.76, 4.6], [3.15, -6.26, 3.02], [4.66, -4.64, 4.64], [-3.08, -15.45, 6.19], [-1.54, -13.9, 7.73], [0.0, -12.36, 6.17], [1.56, -10.84, 7.73], [3.09, -9.28, 6.18], [4.62, -7.74, 7.73], [6.2, -6.21, 6.22], [7.73, -4.63, 7.72], [0.01, -15.45, 9.28], [1.56, -13.91, 10.83], [3.12, -12.39, 9.27], [4.62, -10.82, 10.83], [6.18, -9.29, 9.28], [7.71, -7.72, 10.82], [3.13, -15.47, 12.34], [4.64, -13.91, 13.91], [6.19, -12.37, 12.36], [7.73, -10.82, 13.91], [3.13, -18.54, 15.42], [4.63, -16.98, 16.99], [0.02, 0.02, -0.04], [1.55, 1.55, 1.55], [-3.02, -6.23, 3.04], [-1.55, -4.62, 4.64], [-0.06, -3.02, 3.03], [1.56, -1.52, 4.65], [-6.19, -12.37, 6.18], [-4.64, -10.83, 7.73], [-3.11, -9.3, 6.16], [-1.59, -7.78, 7.77], [-0.05, -6.24, 6.25], [1.56, -4.62, 7.76], [-3.09, -12.36, 9.28], [-1.55, -10.82, 10.84], [0.01, -9.3, 9.29], [1.54, -7.73, 10.82], [-3.09, -15.45, 12.36], [-1.54, -13.92, 13.9], [0.01, -12.37, 12.37], [1.5, -10.81, 13.94], [0.01, -15.45, 15.44], [1.51, -13.88, 17.01], [-6.17, -6.19, 6.17], [-4.63, -4.64, 7.73], [-6.19, -9.26, 9.25], [-4.65, -7.73, 10.82], [-6.17, -12.33, 12.35], [-4.63, -10.83, 13.92]]}}, "notes_on_the_results": {"doubts": ["At 24.8 eV the interstitial went so far that it ends nearer a periodic image of its vacancy than the vacancy itself."]}, "run_times": ["r²SCAN relaxation of the crystal's own cell in VASP (2 atoms): 74 s on 16 vCPUs (Intel Xeon).", "r²SCAN relaxation in VASP (144 atoms): 1,142 s on 32 vCPUs (AMD EPYC).", "a leg of a r²SCAN trajectory in VASP, 22 runs (144 atoms): 191 to 3,677 s each on 32 vCPUs (AMD EPYC, Intel Xeon).", "r²SCAN relaxation after a trajectory, in VASP, 2 runs (144 atoms): 454 to 892 s each on 32 vCPUs (AMD EPYC, Intel Xeon).", "single points in VASP (r²SCAN, PBEsol, RPBE), 3 runs (144 atoms): 152 to 285 s each on 32 vCPUs (AMD EPYC).", "single point in VASP (r²SCAN), 4 runs (144 atoms): 273 to 503 s each on 32 vCPUs (AMD EPYC, Intel Xeon).", "single points in VASP (r²SCAN, HSE06), 3 runs (144 atoms): 1,514 to 3,130 s each on 32 vCPUs (AMD EPYC, Intel Xeon).", "r²SCAN single point in VASP, with Bader's charges by critic2 (144 atoms): 187 s on 32 vCPUs (AMD EPYC)."]}